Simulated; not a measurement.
{"formula": "InBi3", "space_group": "C222", "property": "orbital make-up of the electronic states", "method": {"name": "r²SCAN+rVV10, with Löwdin's projections of the states", "program": "our DFT code", "known_error": "In our tests on 61 crystals, our DFT code and VASP agreed within 0.05 eV on a centre and 1 point on a share nine times in ten, but another choice of orbitals often changes a share by 10 to 60% of itself, and typically moves a centre by 0.1 eV, or by 0.3 for an early metal's d and 0.7 for a metal's p."}, "notes": ["Our DFT code projects the states on free atoms' orbitals, made orthogonal by Löwdin's method, and our own script averages over energy, so counts and shares are approximate.", "A shell's centre is the mean energy of the middle 80% of its filled states, over all its element's atoms, and its marks are the means around their 10% and 90% points. Its count includes its share of the bonds, so a formally empty shell has one too.", "Energies are from the Fermi level, and states are counted down to −17 eV. A shell may have gaps between its marks, so its centre is a mean and needn't be a level. Weight in a distant band can pull a mark far out, and the centre too.", "Densities of states are of both spins, and are converged to about 5%, except beside narrow peaks and in dips. Those at the Fermi level are averaged over about 0.1 eV, so beside a steep edge they take in its tail.", "The rest of the states lies in shells that aren't named, such as most elements' outer s, or in no orbital, as between the atoms.", "These states are calculated without spin–orbit coupling, which would split Bi 6p and In 5p."], "structure": {"cell": {"a": 3.298, "b": 8.706, "c": 8.69}, "sites": [["In", "2a", 0, 0, 0], ["Bi", "2c", 0.5, 0, 0.5], ["Bi", "4k", 0.25, 0.25, 0.2387]], "relaxed_in": "r²SCAN+rVV10", "starting_structure": "a calculated one from the Alexandria database"}, "values": {"filled_shells": {"In 5s": {"electrons_per_atom": 1.4, "centre_eV": -4.93, "lower_mark_eV": -8.1, "upper_mark_eV": -1.4}, "In 5p": {"electrons_per_atom": 1.8, "centre_eV": null, "lower_mark_eV": null, "upper_mark_eV": -0.5}, "Bi 6s": {"electrons_per_atom": 1.8, "centre_eV": -10.84, "lower_mark_eV": -12.6, "upper_mark_eV": -6.0}, "Bi 6p": {"electrons_per_atom": 3.1, "centre_eV": -2.71, "lower_mark_eV": -6.9, "upper_mark_eV": -0.6}}, "states_at_the_fermi_level_per_eV_per_atom": 0.47, "mean_states_per_eV_per_atom_in_ranges_from_the_fermi_level": {"−1.5 to 0 eV": 0.55, "−0.3 to 0 eV": 0.51, "0 to 0.3 eV": 0.42, "0 to 1.5 eV": 0.49}, "shares_at_the_fermi_level_percent": {"Bi 6p": 72, "In 5p": 14, "Bi 6s": 6, "In 5s": 6, "the rest": 2}, "states_at_the_fermi_level_per_eV_per_atom_of_its_element": {"In 5s": 0.1, "In 5p": 0.26, "Bi 6s": 0.04, "Bi 6p": 0.45}}, "ground_state": {"method": "r²SCAN+rVV10", "program": "our DFT code", "energy_above_hull_meV_per_atom": 68, "magnetic_order": "none"}, "notes_on_the_results": {"notes": ["Part of In 5p lies far down, among the s bands, which pull its lower mark down to −11.5 eV, and can pull its centre too, which comes out at −3.68 eV, so neither is given as a value.", "Within 1.5 eV of the Fermi level the density of states, per eV and atom and averaged over about 0.1 eV, is highest (0.63) at −1.40 eV. Within 1.5 eV of the Fermi level it is lowest (0.42) at +0.15 eV."]}, "run_times": {"this_property": ["Our DFT code, r²SCAN+rVV10 single point with density of states (4 atoms, 576 k-points, 3,528-point k-mesh for the density of states): 28 s on 16 vCPUs (AMD EPYC)."]}}